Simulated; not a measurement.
{"series": "Ions by the loss of X from Hf(PMe3)X4, in the gas", "what_changes": "the ligand X", "about": "These values are gathered from the members' own records, and the series may have further members that aren't given here. A pair of members is compared in the methods that have both. The methods disagree on it if two put it in opposite orders, each by more than any stated margin, and it's otherwise too close to tell if one is within that margin. Signs are counted likewise. A percentage is null where the mean size is within the margin. Agreement between methods doesn't show that they're right.", "quantities": [{"quantity": "the threshold at 0 K of dissociative attachment, with the electron on what is lost, in eV", "methods_and_checks": ["A threshold is the least energy that an electron has to bring for the parts at rest, with no barrier or resonance calculated, and a negative one means that the step gives out energy. Single points in PySCF, in a triple-zeta basis with diffuse functions (quadruple zeta for CCSD(T)), on ωB97X-D3(BJ) structures, with a shared spin–orbit shift and, unless the value is vertical, zero-point energy. A member may never have been made. Each ion has the lowest form that any start reached. Other isomers weren't searched for, and may lie lower. Thresholds of attachment aren't checked against measurements."], "members": [{"member": "e⁻ + HfF4(PMe3) → HfF3(PMe3) + F⁻ (X = F)", "ωB97M-V": 3.66, "PBE0-D3(BJ)": 3.56, "r²SCAN-D4": 3.63, "B2GP-PLYP-D3(BJ)": 3.64}, {"member": "e⁻ + HfCl4(PMe3) → HfCl3(PMe3) + Cl⁻ (X = Cl)", "ωB97M-V": 1.5, "PBE0-D3(BJ)": 1.5, "r²SCAN-D4": 1.49, "B2GP-PLYP-D3(BJ)": 1.65}, {"member": "e⁻ + Hf(OMe)4(PMe3) → Hf(OMe)3(PMe3) + OCH3⁻ (X = OMe, methoxo)", "ωB97M-V": 3.57, "PBE0-D3(BJ)": 3.4, "r²SCAN-D4": 3.38, "B2GP-PLYP-D3(BJ)": 3.61}], "agreement": {"margin": 0.05, "all methods": {"on_each_member's_sign": {"agree": 3, "disagree": 0}, "on_each_pair's_order": {"agree": 2, "disagree": 0, "too_close_to_tell": 1}}, "PBE0-D3(BJ) against ωB97M-V": {"on_each_member's_sign": {"agree": 3, "disagree": 0}, "on_each_pair's_order": {"agree": 3, "disagree": 0}, "mean_difference": -0.09, "mean_absolute_difference_as_percent_of_the_mean_size": 3.1, "mean_absolute_difference_in_changes_between_members_as_percent_of_their_mean_size": 7.9}, "r²SCAN-D4 against ωB97M-V": {"on_each_member's_sign": {"agree": 3, "disagree": 0}, "on_each_pair's_order": {"agree": 3, "disagree": 0}, "mean_difference": -0.0767, "mean_absolute_difference_as_percent_of_the_mean_size": 2.6, "mean_absolute_difference_in_changes_between_members_as_percent_of_their_mean_size": 8.3}, "B2GP-PLYP-D3(BJ) against ωB97M-V": {"on_each_member's_sign": {"agree": 3, "disagree": 0}, "on_each_pair's_order": {"agree": 2, "disagree": 0, "too_close_to_tell": 1}, "mean_difference": 0.0567, "mean_absolute_difference_as_percent_of_the_mean_size": 2.4, "mean_absolute_difference_in_changes_between_members_as_percent_of_their_mean_size": 7.9}}}, {"quantity": "the threshold at 0 K of dissociative ionisation, in eV", "methods_and_checks": ["A threshold is the least energy that an electron has to bring for the parts at rest, with no barrier or resonance calculated, and a negative one means that the step gives out energy. Single points in PySCF, in a triple-zeta basis with diffuse functions (quadruple zeta for CCSD(T)), on ωB97X-D3(BJ) structures, with a shared spin–orbit shift and, unless the value is vertical, zero-point energy. A member may never have been made. Each ion has the lowest form that any start reached. Other isomers weren't searched for, and may lie lower. The check that follows covers only the members that are marked as within it. On 16 measured thresholds of dissociative ionisation (of halomethanes, three hydrides and three carbonyls), ωB97M-V is off by a mean of 0.25 eV (2.1%), which passes the limit of 3% that was set beforehand, as do its trends."], "members": [{"member": "e⁻ + HfF4(PMe3) → HfF3(PMe3)⁺ + F + 2 e⁻ (X = F)", "ωB97M-V": 12.26, "PBE0-D3(BJ)": 12.03, "r²SCAN-D4": 12.21, "B2GP-PLYP-D3(BJ)": 12.23}, {"member": "e⁻ + HfCl4(PMe3) → HfCl3(PMe3)⁺ + Cl + 2 e⁻ (X = Cl)", "ωB97M-V": 10.62, "PBE0-D3(BJ)": 10.5, "r²SCAN-D4": 10.55, "B2GP-PLYP-D3(BJ)": 10.58}, {"member": "e⁻ + Hf(OMe)4(PMe3) → Hf(OMe)3(PMe3)⁺ + OCH3 + 2 e⁻ (X = OMe, methoxo)", "ωB97M-V": 8.91, "PBE0-D3(BJ)": 8.66, "r²SCAN-D4": 8.69, "B2GP-PLYP-D3(BJ)": 8.9}], "agreement": {"margin": 0.05, "all methods": {"on_each_member's_sign": {"agree": 3, "disagree": 0}, "on_each_pair's_order": {"agree": 3, "disagree": 0}}, "PBE0-D3(BJ) against ωB97M-V": {"on_each_member's_sign": {"agree": 3, "disagree": 0}, "on_each_pair's_order": {"agree": 3, "disagree": 0}, "mean_difference": -0.2, "mean_absolute_difference_as_percent_of_the_mean_size": 1.9, "mean_absolute_difference_in_changes_between_members_as_percent_of_their_mean_size": 3.9}, "r²SCAN-D4 against ωB97M-V": {"on_each_member's_sign": {"agree": 3, "disagree": 0}, "on_each_pair's_order": {"agree": 3, "disagree": 0}, "mean_difference": -0.113, "mean_absolute_difference_as_percent_of_the_mean_size": 1.1, "mean_absolute_difference_in_changes_between_members_as_percent_of_their_mean_size": 5.1}, "B2GP-PLYP-D3(BJ) against ωB97M-V": {"on_each_member's_sign": {"agree": 3, "disagree": 0}, "on_each_pair's_order": {"agree": 3, "disagree": 0}, "mean_difference": -0.0267, "mean_absolute_difference_as_percent_of_the_mean_size": 0.3, "mean_absolute_difference_in_changes_between_members_as_percent_of_their_mean_size": 0.9}}}, {"quantity": "the threshold at 0 K of dissociative attachment, with the electron on what remains, in eV", "methods_and_checks": ["A threshold is the least energy that an electron has to bring for the parts at rest, with no barrier or resonance calculated, and a negative one means that the step gives out energy. Single points in PySCF, in a triple-zeta basis with diffuse functions (quadruple zeta for CCSD(T)), on ωB97X-D3(BJ) structures, with a shared spin–orbit shift and, unless the value is vertical, zero-point energy. A member may never have been made. Each ion has the lowest form that any start reached. Other isomers weren't searched for, and may lie lower. Thresholds of attachment aren't checked against measurements."], "members": [{"member": "e⁻ + HfF4(PMe3) → HfF3(PMe3)⁻ (as loosely held pieces) + F (X = F)", "note": "HfF3(PMe3)⁻ has 1 stretched or broken Hf–P bond (5.46 Å). Without the long bond, its pieces are HfF3 (Hirshfeld charge -0.90) and C3H9P (Hirshfeld charge -0.10). So this value isn't comparable with an intact ion's.", "ωB97M-V": 6.35, "PBE0-D3(BJ)": 6.34, "r²SCAN-D4": 6.55, "B2GP-PLYP-D3(BJ)": 6.48}, {"member": "e⁻ + HfCl4(PMe3) → HfCl3(PMe3)⁻ + Cl (X = Cl)", "note": "The methods disagree on the spin of HfCl3(PMe3)⁻: the triplet is lower in PBE0-D3(BJ) and r²SCAN-D4, by up to 0.17 eV. The relaxed HfCl3(PMe3)⁻ is taken as the singlet in every method.", "ωB97M-V": 4.4, "PBE0-D3(BJ)": 4.43, "r²SCAN-D4": 4.51, "B2GP-PLYP-D3(BJ)": 4.45}, {"member": "e⁻ + Hf(OMe)4(PMe3) → Hf(OMe)3(PMe3)⁻ (as loosely held pieces) + OCH3 (X = OMe, methoxo)", "note": "Hf(OMe)3(PMe3)⁻ has 1 stretched or broken Hf–P bond (5.16 Å). Without the long bond, its pieces are C3H9HfO3 (Hirshfeld charge -0.90) and C3H9P (Hirshfeld charge -0.11). So this value isn't comparable with an intact ion's.", "ωB97M-V": 4.93, "PBE0-D3(BJ)": 4.82, "r²SCAN-D4": 4.83, "B2GP-PLYP-D3(BJ)": 5.11}], "agreement": {"margin": 0.05, "all methods": {"on_each_member's_sign": {"agree": 3, "disagree": 0}, "on_each_pair's_order": {"agree": 3, "disagree": 0}}, "PBE0-D3(BJ) against ωB97M-V": {"on_each_member's_sign": {"agree": 3, "disagree": 0}, "on_each_pair's_order": {"agree": 3, "disagree": 0}, "mean_difference": -0.03, "mean_absolute_difference_as_percent_of_the_mean_size": 1.0, "mean_absolute_difference_in_changes_between_members_as_percent_of_their_mean_size": 7.2}, "r²SCAN-D4 against ωB97M-V": {"on_each_member's_sign": {"agree": 3, "disagree": 0}, "on_each_pair's_order": {"agree": 3, "disagree": 0}, "mean_difference": 0.07, "mean_absolute_difference_as_percent_of_the_mean_size": 2.6, "mean_absolute_difference_in_changes_between_members_as_percent_of_their_mean_size": 15.4}, "B2GP-PLYP-D3(BJ) against ωB97M-V": {"on_each_member's_sign": {"agree": 3, "disagree": 0}, "on_each_pair's_order": {"agree": 3, "disagree": 0}, "mean_difference": 0.12, "mean_absolute_difference_as_percent_of_the_mean_size": 2.3, "mean_absolute_difference_in_changes_between_members_as_percent_of_their_mean_size": 6.7}}}]}